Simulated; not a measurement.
{"series": "CHC* → C2* + H* on Ru(10-15)", "what_changes": "the layer that covers the face", "about": "These values are gathered from the members' own records, and the series may have further members that aren't given here. A pair of members is compared in the methods that have both. The methods disagree on it if two put it in opposite orders, each by more than any stated margin, and it's otherwise too close to tell if one is within that margin. Signs are counted likewise. A percentage is null where the mean size is within the margin. Agreement between methods doesn't show that they're right.", "quantities": [{"quantity": "the top above the reactants, in eV", "methods_and_checks": ["Plane-wave PAW DFT. rev-vdW-DF2 made the structures and vibrations, from starts that learned potentials proposed, and r²SCAN+rVV10, optB88-vdW and RPBE are single points on those structures. optB88-vdW is close kin to rev-vdW-DF2, so their agreement shows little. RPBE has no dispersion, so it binds large fragments too weakly, to the slab and to each other. A star marks what is adsorbed. Energies are electronic, with no zero-point energy unless they say so. PET-MAD ran with D3 dispersion. A covered cell keeps its whole layer, and no barrier to getting through that is counted. Against 15 barriers of small molecules on Ru, Rh, Ir and NiAl, derived from measurements (three are those of functionals that match molecular beams, one of them RPBE), the mean absolute error was 0.41 eV (46% of the mean size) in rev-vdW-DF2, 0.50 (55%) in r²SCAN+rVV10, 0.35 (39%) in optB88-vdW and 0.16 (18%) in RPBE. On average rev-vdW-DF2 put the 7 from the gas 0.56 eV (77%) too low, the 5 splittings on the surface 0.29 eV (31%) too low and the 3 recombinations 0.28 eV (22%) too high. In rev-vdW-DF2, 29 differences between them of over 0.2 eV (0.87 on average) were 58% off, and 86% had the right sign. So rev-vdW-DF2 missed our pass mark (0.2 eV and 25%, with differences under 50% off and 85% right in sign). RPBE met it. Trends between faces are barely tested. No measured case had a halogen, a precursor or a large ligand, or was on Mo or a silicide. That check is of clean faces. Among spectators only two values were checked, water's binding among O on Ru and CO's barrier to burning among O on Rh (with 0.44 of a layer, against the measured 0.5), and the mean absolute error was 0.18 eV (20% of the mean size) in rev-vdW-DF2, 0.33 (37%) in r²SCAN+rVV10, 0.18 (21%) in optB88-vdW and 0.27 (30%) in RPBE. These are too few for a pass."], "members": [{"member": "none", "rev-vdW-DF2": 0.74, "r²SCAN+rVV10": 0.7, "optB88-vdW": 0.81, "RPBE": 0.81}, {"member": "O*, 12 in the cell, or 8.9 a nm²", "note": "Its own record lists doubts. ", "rev-vdW-DF2": 0.88, "r²SCAN+rVV10": 0.85, "optB88-vdW": 0.95, "RPBE": 0.93}], "agreement": {"margin": 0.05, "all methods but RPBE": {"on_each_member's_sign": {"agree": 2, "disagree": 0}, "on_each_pair's_order": {"agree": 1, "disagree": 0}}, "all methods": {"on_each_member's_sign": {"agree": 2, "disagree": 0}, "on_each_pair's_order": {"agree": 1, "disagree": 0}}, "r²SCAN+rVV10 against rev-vdW-DF2": {"on_each_member's_sign": {"agree": 2, "disagree": 0}, "on_each_pair's_order": {"agree": 1, "disagree": 0}, "mean_difference": -0.035, "mean_absolute_difference_as_percent_of_the_mean_size": 4.3, "mean_absolute_difference_in_changes_between_members_as_percent_of_their_mean_size": 7.1}, "optB88-vdW against rev-vdW-DF2": {"on_each_member's_sign": {"agree": 2, "disagree": 0}, "on_each_pair's_order": {"agree": 1, "disagree": 0}, "mean_difference": 0.07, "mean_absolute_difference_as_percent_of_the_mean_size": 8.6, "mean_absolute_difference_in_changes_between_members_as_percent_of_their_mean_size": 0.0}, "RPBE against rev-vdW-DF2": {"on_each_member's_sign": {"agree": 2, "disagree": 0}, "on_each_pair's_order": {"agree": 1, "disagree": 0}, "mean_difference": 0.06, "mean_absolute_difference_as_percent_of_the_mean_size": 7.4, "mean_absolute_difference_in_changes_between_members_as_percent_of_their_mean_size": 14.3}}}]}